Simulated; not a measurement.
{"formula": "C13H16O3", "space_group": "P2_1", "property": "refractive index and optical absorption", "method": {"name": "r²SCAN+rVV10 by independent particles, moved to HSE06's gap, without excitons, local fields, phonons or spin–orbit coupling", "program": "dft", "known_error": "In our tests on three crystals of molecules or rare-gas atoms the refractive index was 6 to 9% too high, partly because their relaxed cells are denser than the measured ones."}, "notes": ["The onsets rest on HSE06's gap, which is too narrow in such crystals, and leave out excitons, which lower a real edge and so take back much of that error, or reverse it. In our two tests, that gap lay 0.3 and 0.4 eV above the measured edge of absorption.", "Coordinates of k are in the reciprocal axes of the conventional cell.", "The remaining notes are on the crystal's structure and ground state.", "In a crystal of molecules, the gap in r²SCAN+rVV10 was typically 35 to 45% narrower than by G₀W₀ in our tests."], "structure": {"cell": {"a": 7.06, "b": 8.324, "c": 9.124, "beta": 92.27}, "sites": [["C", "2a", 0.0142, 0, 0.163], ["C", "2a", 0.0231, 0.1339, 0.4117], ["C", "2a", 0.1025, 0.5684, 0.7154], ["C", "2a", 0.1111, 0.8598, 0.2385], ["C", "2a", 0.1703, 0.1221, 0.1194], ["C", "2a", 0.1826, 0.3404, 0.3063], ["C", "2a", 0.2242, 0.9417, 0.899], ["C", "2a", 0.2226, 0.9002, 0.3542], ["C", "2a", 0.228, 0.0747, 0.3946], ["C", "2a", 0.273, 0.1847, 0.262], ["C", "2a", 0.3149, 0.0507, 0.0156], ["C", "2a", 0.3553, 0.1118, 0.5283], ["C", "2a", 0.4221, 0.1863, 0.9434], ["H", "2a", 0.0362, 0.6115, 0.4818], ["H", "2a", 0.0787, 0.4672, 0.9304], ["H", "2a", 0.0911, 0.7373, 0.2009], ["H", "2a", 0.099, 0.2221, 0.0618], ["H", "2a", 0.1095, 0.0031, 0.8374], ["H", "2a", 0.1678, 0.8318, 0.9459], ["H", "2a", 0.3041, 0.8135, 0.4191], ["H", "2a", 0.329, 0.9052, 0.8207], ["H", "2a", 0.3118, 0.0414, 0.6219], ["H", "2a", 0.349, 0.2389, 0.5586], ["H", "2a", 0.3282, 0.2535, 0.867], ["H", "2a", 0.4162, 0.9805, 0.0832], ["H", "2a", 0.4243, 0.1993, 0.2481], ["H", "2a", 0.4795, 0.2709, 0.0246], ["H", "2a", 0.4605, 0.6395, 0.1184], ["H", "2a", 0.5021, 0.082, 0.5064], ["O", "2a", 0.0318, 0.3074, 0.3898], ["O", "2a", 0.223, 0.4766, 0.2759], ["O", "2a", 0.274, 0.5698, 0.7154]], "relaxed_in": "r²SCAN+rVV10", "starting_structure": "a measured one from the Crystallography Open Database"}, "values": {"refractive_index_at_long_wavelengths": 1.64, "electronic_permittivity": 2.68, "refractive_index_at_589_nm": 1.66, "refractive_index_at_589_nm_by_polarisation": {"at 14° from c": 1.63, "along b": 1.66, "at 16° from a": 1.67}, "birefringence_at_long_wavelengths": 0.036, "birefringence_at_589_nm": 0.04, "abbe_number": 50, "onset_of_direct_absorption_at_1_per_μm_eV": 4.88, "onset_above_band_gap_eV": 0.01, "onset_of_direct_absorption_at_10_per_μm_eV": 5.82, "direct_absorption_at_589_nm_per_μm": 0, "efficiency_of_an_ideal_solar_cell_0.5_μm_thick_by_direct_absorption_percent": 0.0}, "ground_state": {"method": "r²SCAN+rVV10", "program": "dft", "energy_above_hull_meV_per_atom": 172, "magnetic_order": "none"}, "notes_on_the_results": {"notes": ["Every transition is moved up by 1.22 eV, which makes the least direct gap 4.88 eV, as in HSE06. That is also its band gap.", "The transition across r²SCAN+rVV10's least direct gap, at the zone-boundary point k = (0.5, 0, 0), is weak: its Kane energy 2|p|²/m is 0.10 eV, as a mean over polarisations. That is summed over the 2 transitions within about 0.03 eV of the lowest. The first transition at that point whose mean Kane energy is 1 eV or more lies 2.24 eV higher.", "The polarisations' onsets lie close together: their spread, from where one reaches 1 per μm to where all do, is 0.03 eV.", "Up to 12 eV, the mean ε₂, smoothed by 0.1 eV, has peaks of 0.32 at 5.0 eV, 1.0 at 5.9 eV, 1.8 at 7.1 eV and 1.5 at 8.2 eV.", "The remaining notes are on the crystal's structure and ground state.", "Its volume ends 7% smaller than in the measured structure from which it began. The calculation leaves out thermal and zero-point expansion."]}, "run_times": {"this_property": ["HSE06 single point with band energies (64 atoms, 12 k-points, bands at 7 k-points): 50 s on 16 vCPUs (Intel Xeon).", "r²SCAN+rVV10 single point with independent-particle optics (64 atoms, 36 k-points, 226 bands, k·p interpolation between the k-points): 92 s on 16 vCPUs (Intel Xeon).", "r²SCAN+rVV10 single point with independent-particle optics (64 atoms, 36 k-points, 1 k-point for the optics, 92 empty bands): 27 s on 16 vCPUs (AMD EPYC).", "Together these used 45 vCPU-minutes."]}}